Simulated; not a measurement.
{"formula": "CdSnO3", "space_group": "Pnma", "property": "Mössbauer parameters", "of": {"nucleus": "119Sn"}, "method": {"name": "r²SCAN", "program": "dft", "known_error": "In our tests its isomer shifts missed 27 measured ones by 0.12 mm/s on average, and its splittings were typically a quarter off, and too large for tin(II)."}, "notes": ["The parameters are for atoms at rest. Velocities are for the γ ray of 23.87 keV. The splitting has the sign of eQVzz, for the excited level's tabulated quadrupole moment Q of −132 mb (Stone, IAEA, INDC(NDS)-0833, 2021).", "The isomer shift is against CaSnO₃ or SnO₂, from the density at the nucleus by a straight line that is fitted to the measured shifts of 27 sites. How well it ranks similar crystals hasn't been tested.", "Spin–orbit coupling is left out, which can move the gradients at and beside Sn. In our tests it moved some heavy elements' by next to nothing, and Bi's in Bi₂Se₃ by over half.", "The remaining notes are on the crystal's structure and ground state.", "A real form can lie above another if it is made at high pressure or temperature. DFT can also misrank two forms, as r²SCAN puts rutile above anatase, and hcp Co above bcc.", "The gap of an oxide of Zn, Cd, In or tetravalent Sn in r²SCAN is often half the real one."], "structure": {"cell": {"a": 5.6, "b": 7.904, "c": 5.476}, "sites": [["Cd", "4c", 0.0462, 0.25, 0.4883], ["Sn", "4a", 0, 0, 0], ["O", "4c", 0.4497, 0.25, 0.6124], ["O", "8d", 0.1976, 0.5602, 0.6942]], "relaxed_in": "r²SCAN", "starting_structure": "a calculated one from the Materials Project"}, "values": {"sites": {"Sn": {"isomer_shift_mm_per_s": 0.09, "quadrupole_splitting_mm_per_s": -0.27, "Vzz_1e21_V_per_m2": 3.23, "asymmetry": 0.22, "Vzz_axis": "at 74° to its shortest bond (to O)"}}}, "ground_state": {"method": "r²SCAN", "program": "dft", "energy_above_hull_meV_per_atom": 9, "magnetic_order": "none"}, "notes_on_the_results": {"notes": ["By Löwdin's projections, Sn's valence shell holds 0.84 s and 1.57 p electrons, of which the p orbital along the axis of Vzz holds 0.51 electrons, and the two across it 0.53 each on average. These counts move charge from anions to cations, so they compare only between sites with like neighbours, and to about 0.03 electron. In our tests an imbalance of under 0.2 electron followed the gradient poorly. In a few test crystals an s electron was worth about +3.6 mm/s of shift, and a p electron −0.4.", "The remaining notes are on the crystal's structure and ground state.", "Another structure of this formula, one from the Materials Project in space group R-3, lies 8 meV per atom below the crystal."]}, "run_times": {"this_property": ["r²SCAN single point with electric field gradients (20 atoms, 150 k-points): 22 s on 4 vCPUs (AMD EPYC).", "r²SCAN single point (20 atoms, 150 k-points): 31 s on 4 vCPUs (AMD EPYC).", "Together these used 3.5 vCPU-minutes."]}}